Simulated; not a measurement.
{"formula": "C24H32N6NiO12", "space_group": "P-1", "property": "effective masses", "method": {"name": "r²SCAN+rVV10 without spin–orbit coupling or phonons, as the bare bands' conductivity masses, averaged over each edge's carriers at 300 K", "program": "The DFT code and BoltzTraP2 26.3.1"}, "notes": ["A carrier's mass is the harmonic mean over directions.", "The distance to the next band is the least at one k-point, among the states within 0.1 eV of the edge.", "A density-of-states mass is that of one band with both spins which would hold as many carriers.", "The moments are held in their order, which a real crystal may have lost at 300 K. Another order, even of nearly the same energy, can halve or double a heavy mass.", "Values are capped at 50 mₑ. A heavier mass is only rough, and the interpolation's noise can make it far too light.", "Coordinates of k are in the reciprocal axes of the conventional cell.", "The remaining notes are on the crystal's structure and ground state.", "Without a U, the gap in r²SCAN+rVV10 of a compound with moments on an open d shell can be several times too narrow.", "r²SCAN+rVV10 can choose the wrong magnetic order, or give one to a crystal that really has none."], "caution": "Some of these results are doubtful; see the notes after them.", "structure": {"cell": {"a": 8.443, "b": 8.703, "c": 9.613, "alpha": 85.36, "beta": 67.56, "gamma": 86.84}, "sites": [["N", "2i", 0.1203, 0.103, 0.1253], ["N", "2i", 0.4796, 0.209, 0.7049], ["N", "2i", 0.483, 0.7559, 0.5467], ["H", "2i", -0.0191, 0.4693, 0.6614], ["H", "2i", 0.0371, 0.7976, 0.6714], ["H", "2i", 0.0251, 0.3186, 0.0793], ["H", "2i", 0.076, 0.0368, 0.3554], ["H", "2i", 0.109, 0.3337, 0.7195], ["H", "2i", 0.1329, 0.3552, 0.5265], ["H", "2i", 0.2157, 0.2604, 0.939], ["H", "2i", 0.2258, 0.5307, 0.83], ["H", "2i", 0.2918, 0.5742, 0.3616], ["H", "2i", 0.3323, 0.0214, 0.1824], ["H", "2i", 0.3313, 0.5788, 0.0675], ["H", "2i", 0.3753, 0.0559, -0.0119], ["H", "2i", 0.3813, 0.1352, 0.7259], ["H", "2i", 0.4214, 0.1645, 0.4768], ["H", "2i", 0.4493, 0.7252, 0.7715], ["H", "2i", 0.4778, 0.7712, 0.2121], ["Ni", "1a", 0, 0, 0], ["C", "2i", 0.0064, 0.0883, 0.287], ["C", "2i", 0.1096, 0.4162, 0.6276], ["C", "2i", 0.1543, 0.0028, 0.6807], ["C", "2i", 0.1496, 0.2618, 0.0611], ["C", "2i", 0.2462, 0.3634, 0.1209], ["C", "2i", 0.2387, 0.5379, 0.5985], ["C", "2i", 0.256, 0.843, 0.0773], ["C", "2i", 0.2801, 0.0117, 0.0953], ["C", "2i", 0.2823, 0.5832, 0.717], ["C", "2i", 0.3172, 0.6084, 0.4568], ["C", "2i", 0.405, 0.6903, 0.6875], ["C", "2i", 0.4409, 0.7208, 0.4302], ["O", "2i", 0.1315, 0.8107, 0.0454], ["O", "2i", 0.1889, 0.0344, 0.7935], ["O", "2i", 0.2447, 0.0368, 0.5466], ["O", "2i", 0.2669, 0.337, 0.2392], ["O", "2i", 0.2956, 0.4865, 0.0282], ["O", "2i", 0.3675, 0.7462, 0.0908]], "relaxed_in": "r²SCAN+rVV10", "starting_structure": "a measured one from the Crystallography Open Database"}, "values": {"electron_mass_mₑ": 13, "electron_masses_by_direction_mₑ": {"at 8° from a": 6.5, "at 10° from the normal to the ac plane": 15, "at 2° from the normal to the ab plane": "over 50"}, "electron_density_of_states_mass_mₑ": 8.4, "effective_density_of_conduction_states_at_300_K_per_cm3": 6.1e+20, "conduction_bottom_at": "zone-boundary point k = (0, 0, 0.5)", "distance_to_the_next_conduction_band_of_its_spin_eV": 0.17, "distance_to_the_conduction_bottom_of_the_other_spin_eV": 0.0, "hole_mass_mₑ": 7.0, "hole_masses_by_direction_mₑ": {"along c": 2.8, "at 3° from the normal to the ac plane": 14, "normal to the bc plane": "over 50"}, "hole_density_of_states_mass_mₑ": 4.6, "effective_density_of_valence_states_at_300_K_per_cm3": 2.5e+20, "valence_top_at": "zone-boundary point k = (0.5, 0, 0.5)", "distance_to_the_next_valence_band_of_its_spin_eV": 0.09, "distance_to_the_valence_top_of_the_other_spin_eV": 0.34}, "ground_state": {"method": "r²SCAN+rVV10", "program": "dft", "energy_above_hull_meV_per_atom": 148, "magnetic_order": "ferromagnetic", "kind_of_order_is_decided_in_this_method": false}, "notes_on_the_results": {"notes": ["Electrons, whose edge lies at the zone-boundary point k = (0, 0, 0.5): 6.45 mₑ at 8° from a, 15.0 at 10° from the normal to the ac plane and 170 at 2° from the normal to the ab plane, with a harmonic mean of 13.2. Their density-of-states mass, that of one band with both spins which would hold as many carriers as all their valleys do, is 8.35 mₑ. At the edge's own wavevector, the next band of its spin lies 0.37 eV higher. Among the states within 0.1 eV of the edge, that vertical distance falls to about 0.17 eV. The other spin's edge lies at about the same level.", "The valence band comes within 0.02 eV of its top at the zone-boundary point k = (0, 0, 0.5) too.", "Holes, whose edge lies at the zone-boundary point k = (0.5, 0, 0.5): 2.81 mₑ along c, 14.5 at 3° from the normal to the ac plane and 350 normal to the bc plane, with a harmonic mean of 7.01. Their band comes within 0.02 eV of that edge at the zone-boundary point k = (0, 0, 0.5), where the gap counts as direct. Their density-of-states mass, that of one band with both spins which would hold as many carriers as all their valleys do, is 4.59 mₑ. At the edge's own wavevector, the next band of its spin lies 0.25 eV lower. Among the states within 0.1 eV of the edge, that vertical distance falls to about 0.09 eV. The other spin's edge lies about 0.34 eV lower.", "The remaining notes are on the crystal's structure and ground state.", "Its volume ends 6% smaller than in the measured structure from which it began. The calculation leaves out thermal and zero-point expansion.", "The magnetic order is undecided, since the lowest states are too close to rank with confidence. The spins lie 8.4 Å or more apart and hardly couple, so they would be paramagnetic at all but the lowest temperatures."], "on_the_method": {"known_error": "We have no test on magnets or on crystals of molecules or on bands as narrow as its electrons' and holes', whose masses depend strongly on the functional, and whose real carriers often hop as small polarons."}}, "run_times": {"this_property": ["r²SCAN+rVV10 single point with band energies, 4 runs (75 atoms, 72 k-points, spin-polarised): from 1.9 min (bands at 320 k-points) to 3.1 min (bands at 50 k-points) on 16 vCPUs, summing to 9.0 min.", "BoltzTraP2, band interpolation and Boltzmann transport (75 atoms, 8 bands, 309 irreducible k-points): 4 s on 4 vCPUs (AMD EPYC).", "Together these used 2.4 vCPU-hours."]}}